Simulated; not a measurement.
{"formula": "Ca2MgNi3Ge4", "space_group": "P-4m2", "property": "relaxed structure and formation energy", "method": {"name": "r²SCAN", "program": "dft", "known_error": "On alloys and other crystals with few anions or none in our tests, it missed measured formation enthalpies by 0.05 eV per atom and volumes by 1.5% on average. Its competing phases and elements may have used any of our builds. Put on one zero, their energies agreed within 0.13 meV per atom in nine of ten, but about one magnetic run in fifty ended in another state."}, "notes": ["A learned potential took the relaxation's first steps, and DFT finished it. No distortion of lower symmetry was looked for, except any that an order of spins or orbitals brings, so the crystal may be unstable against one.", "The hull is built from a list of measured and predicted phases of these elements, in the same method. Most of those were relaxed by a learned potential and then loosely by DFT, which in a few left the potential's cell as it was.", "In our tests the cohesive energies of 22 transition metals missed by 0.4 eV per atom on average, and a compound carries its elements' errors in proportion.", "The states at the Fermi level are averaged over about 0.1 eV.", "A label such as Ni1 counts that element's sites, in the structure's order.", "Our list of phases has no other structure of this formula, so none was compared."], "structure": {"cell": {"a": 4.129, "c": 10.129}, "sites": [["Ca", "2g", 0, 0.5, 0.2604], ["Mg", "1a", 0, 0, 0], ["Ni", "1b", 0.5, 0.5, 0], ["Ni", "2g", 0, 0.5, 0.6163], ["Ge", "1c", 0.5, 0.5, 0.5], ["Ge", "1d", 0, 0, 0.5], ["Ge", "2g", 0, 0.5, 0.8482]], "relaxed_in": "r²SCAN", "before_relaxation": {"source": "a calculated one from the Alexandria database", "space_group": "P-4m2", "cell": {"a": 4.158, "c": 10.257}, "sites": [["Ca", "2g", 0, 0.5, 0.26], ["Mg", "1a", 0, 0, 0], ["Ni", "1b", 0.5, 0.5, 0], ["Ni", "2g", 0, 0.5, 0.618], ["Ge", "1c", 0.5, 0.5, 0.5], ["Ge", "1d", 0, 0, 0.5], ["Ge", "2g", 0, 0.5, 0.8483]]}}, "values": {"formation_energy_eV_per_atom": -0.479, "energy_above_hull_meV_per_atom": 70, "cohesive_energy_eV_per_atom": 4.01, "band_gap_eV": 0.0, "states_at_fermi_level_per_eV_per_atom": 0.47, "unenhanced_sommerfeld_coefficient_mJ_per_K2_per_mol_of_atoms": 1.11, "density_g_per_cm3": 5.49, "volume_Å3_per_atom": 17.27, "magnetic_order": "none", "dimensions_of_bonding": 3, "is_polar": false, "nearest_neighbours_Å": {"Ni–Ge": 2.35, "Mg–Ge": 2.57, "Ca–Ge": 3.12}, "neighbours": {"Ca": "8 Ge (4 at 3.12 and 4 at 3.19 Å), 6 Ni (4 at 3.18 and 2 at 3.35 Å) and 2 Mg at 3.35 Å", "Mg": "4 Ge at 2.57 Å, 4 Ni at 2.92 Å and 4 Ca at 3.35 Å", "Ni1": "4 Ge at 2.57 Å, 4 Mg at 2.92 Å and 4 Ca at 3.35 Å", "Ni2": "5 Ge (1 at 2.35 and 4 at 2.38 Å) and 4 Ca at 3.18 Å", "Ge1 and Ge2": "4 Ni at 2.38 Å, 4 Ge at 2.92 Å and 4 Ca at 3.19 Å", "Ge3": "3 Ni (1 at 2.35 and 2 at 2.57 Å), 2 Mg at 2.57 Å and 4 Ca at 3.12 Å"}, "shortest_distances_of_other_pairs_Å": {"Ni–Ni": 3.75}, "lowest_mixture_of_other_formulas": [{"formula": "CaNi2Ge2", "space_group": "I4/mmm", "share_of_atoms": 0.667, "formation_energy_eV_per_atom": -0.557, "structure_is_from": "the Materials Project"}, {"formula": "CaNiGe2", "space_group": "Cmcm", "share_of_atoms": 0.133, "formation_energy_eV_per_atom": -0.57, "structure_is_from": "the Materials Project"}, {"formula": "Mg2Ge", "space_group": "Fm-3m", "share_of_atoms": 0.1, "formation_energy_eV_per_atom": -0.351, "structure_is_from": "the Materials Project"}, {"formula": "CaMgGe", "space_group": "Pnma", "share_of_atoms": 0.1, "formation_energy_eV_per_atom": -0.661, "structure_is_from": "the Materials Project"}], "energy_above_that_mixture_meV_per_atom": 70}, "notes_on_the_results": {"notes": ["The formation energy is relative to fcc Ca, hcp Mg, ferromagnetic fcc Ni and diamond Ge.", "No lower state came from starting with parallel or opposed spins."]}, "run_times": {"relaxation_and_ground_state": ["The learned potential PET-OMat, first guess at the structure, which DFT may not use (10 atoms): 7 s on 4 vCPUs (AMD EPYC).", "r²SCAN single point, 10 runs: from 17 s (10 atoms, 196 k-points, light settings) to 96 s (20 atoms, 100 k-points, spin-polarised, light settings) on 4 vCPUs (Intel Xeon), summing to 6.7 min.", "r²SCAN single point (20 atoms, 128 k-points, spin-polarised, light settings): 17 s on 16 vCPUs (AMD EPYC).", "r²SCAN relaxation, 2 runs (10 atoms): 11 s (256 k-points, 5 steps) and 15 s (486 k-points, 4 steps) on 16 vCPUs (Intel Xeon).", "r²SCAN single point with band energies (10 atoms, 256 k-points, bands at 126 k-points): 16 s on 16 vCPUs (Intel Xeon).", "Together these used 43 vCPU-minutes."]}}